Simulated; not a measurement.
{"formula": "La2(SeO3)3", "space_group": "Pnma", "property": "point defect", "of": {"defect": "interstitial O"}, "method": {"name": "HSE06 supercell at one k-point, with the atoms held where r²SCAN left them after a search in PBEsol, and corrected for its size", "program": "VASP 6.6.1, with our DFT code for the band gap and the permittivities, and pydefect 0.10.1 for the correction"}, "notes": ["Charges from 0 to −2 were calculated, in a supercell of 112 atoms whose images lie 11.1 Å apart. There, at one mean-value k-point, away from Γ, VASP relaxed nine defect structures with PBEsol, and then, with r²SCAN, the best at each charge that the defect held. A relaxation stops, often at its first step in the second functional, once it is predicted to gain under 4 meV more in the first or 8 meV in the second, and that gain is counted. One that runs out of steps may have up to 50 meV left. The size correction (after Kumagai and Oba) uses a static permittivity of 11.0 to 12.3 by axis.", "Only its likeliest places were calculated, so a lower one may have been missed. Only the nearest neighbours are listed, so longer bonds may be left out.", "The remaining notes are on the crystal's structure and ground state.", "The gap in r²SCAN is typically 20 to 30% too narrow, by our tests."], "caution": "Some of these results are doubtful; see the notes after them.", "values": {"host_band_gap_eV": 5.05, "stable_charges": [0, -2], "further_charges_may_be_stable": true, "transition_levels": [{"charges": "0/-2", "above_valence_band_eV": 2.94, "below_conduction_band_eV": 2.11}]}, "structure": {"cell": {"a": 8.476, "b": 14.327, "c": 7.1}, "sites": [["La", "8d", 0.1987, 0.0639, 0.1813], ["Se", "4c", 0.4572, 0.25, 0.408], ["Se", "8d", 0.0478, 0.1245, 0.68], ["O", "4c", 0.1565, 0.25, 0.0682], ["O", "8d", 0.0572, 0.6557, 0.7618], ["O", "8d", 0.0745, 0.0403, 0.8508], ["O", "8d", 0.1149, 0.575, 0.413], ["O", "8d", 0.2004, 0.0974, 0.534]], "relaxed_in": "r²SCAN", "starting_structure": "a measured one from the Crystallography Open Database"}, "ground_state": {"method": "r²SCAN", "program": "our DFT code", "energy_above_hull_meV_per_atom": 0, "magnetic_order": "none"}, "notes_on_the_results": {"notes": ["VASP then ran HSE06 on four of the defect's structures and on the perfect cell, with the atoms held. Those are the states that were stable in r²SCAN or might become so, and the hybrid hasn't tested any other charge. The valence-band top is the perfect cell's highest level, moved by r²SCAN's step from its k-point to the true top, and the gap of 5.1 eV is HSE06's by our DFT code.", "As the Fermi level rises through the gap, the defect's charge goes from 0 to −2. (0/−2) lies 2.94 eV above the valence-band top and 2.11 eV below the conduction-band bottom. It takes more than one electron at once (negative U), and there the charge −1 lies 0.80 eV higher. No positive state was found to be stable in the gap.", "Counting from the valence-band top, the study from r²SCAN's energies, in the same gap, has (0/−2) at 2.73 eV.", "At a charge of −2, it has 1 Se at 1.69 Å. At a charge of 0, it has 1 Se at 1.62 Å.", "Much of the conduction-band bottom lies on La, whose 4f levels r²SCAN misplaces, so the defect's levels are less sure than usual. No run was made at a positive charge, since the search stops where PBEsol shows no level of the defect's own for more holes, so such a state isn't ruled out.", "HSE06 often makes so wide a gap too narrow, by a few tenths of an eV or, in the widest, by over 2 eV, so levels may lie further from one edge or both than is given, and one just inside the true gap may be missed.", "The remaining notes are on the crystal's structure and ground state.", "Learned potentials relaxed some other structures of this formula and put them higher, and DFT didn't calculate them, so one may still be lower."], "on_the_method": {"known_error": "This sort of defect wasn't checked systematically, but donors' levels deeper than 0.1 eV were 0.3 eV from measured ones on average, and anion vacancies' 0.5 eV."}}, "run_times": {"this_property": ["Our DFT code, r²SCAN single point (56 atoms, 12 k-points): 23 s on 4 vCPUs (AMD EPYC).", "Our DFT code, HSE06 single point with band energies (56 atoms, 8 k-points, bands at 1 k-point): 6.2 min on 32 vCPUs (AMD EPYC).", "Our DFT code, r²SCAN single point with band energies (56 atoms, 24 k-points, bands at 4 k-points): 18 s on 16 vCPUs (AMD EPYC).", "Our DFT code, r²SCAN DFPT Γ-point phonons, permittivity and Born charges with their ground state (56 atoms, 12 k-points, further k-points of its own for the field's response): 3.9 min on 16 vCPUs (AMD EPYC).", "pydefect, finite-size charge corrections, 16 runs: 2 to 4 s each on 4 vCPUs, summing to 39 s.", "Its runs, timed or not, include those on the perfect crystal, and the semilocal search for the defect's structures."]}}